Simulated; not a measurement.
{"formula": "Bi2GeO5", "space_group": "Cmc2_1", "property": "electric field gradients and quadrupole couplings", "method": {"name": "r²SCAN", "program": "dft", "known_error": "In our tests on 74 crystals, 83 quadrupole couplings of various elements lay typically 10% from the measured ones, and within 25% four times in five, though small ones can be far off."}, "notes": ["The gradients are for atoms at rest. Vzz is the tensor's principal value of largest size. A coupling is the size of eQVzz/h, for the isotope's tabulated quadrupole moment Q (Stone, IAEA, INDC(NDS)-0833, 2021, and for Bi arXiv:2503.19488). A site's number counts its element's sites in the structure's order. The gradients are calculated with harder PAW data than usual, which can change the gradients at elements other than Bi by about a tenth.", "Spin–orbit coupling is left out, which can move the gradients at and beside Bi. In our tests it moved some heavy elements' by next to nothing, and Bi's in Bi₂Se₃ by over half.", "The remaining notes are on the crystal's structure and ground state.", "With spin–orbit coupling a gap in r²SCAN is usually too narrow, so it needn't be nearer the real one than the gap without."], "caution": "Some of these results are doubtful; see the notes after them.", "structure": {"cell": {"a": 15.722, "b": 5.52, "c": 5.402}, "sites": [["Bi", "8b", 0.1684, 0.2194, 0], ["Ge", "4a", 0, 0.3138, 0.4577], ["O", "4a", 0, 0.4164, 0.7717], ["O", "8b", 0.0959, 0.1682, 0.4064], ["O", "8b", 0.2481, 0.0147, 0.7235]], "relaxed_in": "r²SCAN", "starting_structure": "a calculated one from the Materials Project"}, "values": {"sites": {"Bi": {"Vzz_1e21_V_per_m2": -45.5, "asymmetry": 0.47, "Vzz_axis": "at 17° to its shortest bond (to O)", "isotope": "209Bi", "quadrupole_coupling_size_MHz": 464, "highest_NQR_line_MHz": 75.9}, "Ge": {"Vzz_1e21_V_per_m2": -10.5, "asymmetry": 0.56, "isotope": "73Ge", "quadrupole_coupling_size_MHz": 49.5, "highest_NQR_line_MHz": 8.04}, "O1": {"Vzz_1e21_V_per_m2": 12.1, "asymmetry": 0.36, "isotope": "17O", "quadrupole_coupling_size_MHz": 7.47, "highest_NQR_line_MHz": 2.19}, "O2": {"Vzz_1e21_V_per_m2": 9.57, "asymmetry": 0.38, "isotope": "17O", "quadrupole_coupling_size_MHz": 5.92, "highest_NQR_line_MHz": 1.73}, "O3": {"Vzz_1e21_V_per_m2": -3.8, "asymmetry": 0.84, "isotope": "17O", "quadrupole_coupling_size_MHz": 2.35, "highest_NQR_line_MHz": 0.639}}}, "ground_state": {"method": "r²SCAN", "program": "dft", "energy_above_hull_meV_per_atom": 8, "magnetic_order": "none"}, "notes_on_the_results": {"notes": ["By Löwdin's projections, Bi's p orbital along the axis of Vzz holds 0.61 electrons, and the two across it 0.50 each on average. These counts move charge from anions to cations, so they compare only between sites with like neighbours, and to about 0.03 electron. So small an imbalance says little about the gradient.", "Where the asymmetry is near 1, Vzz's sign and axis say little.", "The remaining notes are on the crystal's structure and ground state.", "Learned potentials relaxed some other structures of this formula and put them higher, and DFT didn't calculate them, so one may still be lower.", "Without spin–orbit coupling, a wide gap in r²SCAN of an oxide of Bi is typically within about 10% of the measured edge of absorption."]}, "run_times": {"this_property": ["r²SCAN single point with electric field gradients (16 atoms, 200 k-points, 800 eV cutoff): 97 s on 4 vCPUs (Intel Xeon).", "r²SCAN single point (16 atoms, 200 k-points): 47 s on 4 vCPUs (Intel Xeon).", "Together these used 9.6 vCPU-minutes."]}}